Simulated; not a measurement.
{"formula": "K3Ca2UO6", "space_group": "C2/m", "property": "effective masses", "method": {"name": "r²SCAN+U without spin–orbit coupling or phonons, as the bare bands' conductivity masses, averaged over each edge's carriers at 300 K", "program": "The DFT code and BoltzTraP2 26.3.1"}, "notes": ["A carrier's mass is the harmonic mean over directions.", "The distance to the next band is the least at one k-point, among the states within 0.1 eV of the edge.", "A density-of-states mass is that of one band with both spins which would hold as many carriers.", "The moments are held in their order, which a real crystal may have lost at 300 K. Another order, even of nearly the same energy, can halve or double a heavy mass.", "Values are capped at 50 mₑ. A heavier mass is only rough, and the interpolation's noise can make it far too light.", "These masses can depend strongly on the U, and with the same U two codes differed by a quarter in one of our tests. Real carriers in such a crystal may hop as small polarons, which are left out.", "In reality an actinide's 5f bands are much changed by spin–orbit coupling and by correlation, which are left out, so the figures for any edge that is made of them are only a rough guide.", "Coordinates of k are in the reciprocal axes of the conventional cell.", "The remaining notes are on the crystal's structure and ground state.", "The ground state's moments on uranium are the spins alone, without the orbital moments that spin–orbit coupling brings. The real moments on uranium, and their order, may be quite different, or they may vanish.", "In our tests on UO₂, CeO₂ and CeF₃, the gap in r²SCAN+U was about 1 to 3 eV too narrow (against the measured gaps in Chen and Kaltsoyannis, J. Phys. Chem. C 126, 11426, 2022; Lukens et al., Chemical Science, 2023; and Itoh et al., Journal of Luminescence, 2009).", "With spin–orbit coupling a gap in r²SCAN+U is usually too narrow, so it needn't be nearer the real one than the gap without.", "r²SCAN+U can choose the wrong magnetic order, or give one to a crystal that really has none."], "caution": "Some of these results are doubtful; see the notes after them.", "structure": {"cell": {"a": 6.022, "b": 10.425, "c": 6.484, "beta": 108.01}, "sites": [["K", "2a", 0, 0, 0], ["K", "4g", 0, 0.3275, 0], ["Ca", "4h", 0, 0.1664, 0.5], ["U", "2d", 0, 0.5, 0.5], ["O", "4i", 0.2578, 0, 0.6895], ["O", "8j", 0.2163, 0.3468, 0.689]], "relaxed_in": "r²SCAN+U (U = 1 eV on uranium)", "starting_structure": "a calculated one from the Alexandria database"}, "values": {"electron_mass_mₑ": 8.6, "electron_masses_by_direction_mₑ": {"at 8° from [10−1]": 7.2, "at 3° from [101]": 9.0, "along b": 10}, "electron_density_of_states_mass_mₑ": 10, "effective_density_of_conduction_states_at_300_K_per_cm3": 8.4e+20, "conduction_bottom_at": "near k = (0.17, 0.56, −0.16)", "distance_to_the_next_conduction_band_of_its_spin_eV": 0.0, "distance_to_the_conduction_bottom_of_the_other_spin_eV": 0.12, "hole_mass_mₑ": "over 50", "hole_masses_by_direction_mₑ": {"at 15° from the normal to the ab plane": "over 50", "at 15° from a": "over 50", "along b": "over 50"}, "hole_density_of_states_mass_mₑ": 27, "effective_density_of_valence_states_at_300_K_per_cm3": 3.4e+21, "valence_top_at": "zone-boundary point k = (0, 1, 0)", "distance_to_the_next_valence_band_of_its_spin_eV": 1.53, "distance_to_the_valence_top_of_the_other_spin_eV": 1.44}, "ground_state": {"method": "r²SCAN+U", "program": "dft", "energy_above_hull_meV_per_atom": 0, "magnetic_order": "ferromagnetic", "kind_of_order_is_decided_in_this_method": false}, "notes_on_the_results": {"notes": ["The valence band comes within 0.02 eV of its top at a point near k = (0.17, 0.56, −0.16) too.", "Holes, whose edge lies at the zone-boundary point k = (0, 1, 0): 230 mₑ at 15° from the normal to the ab plane, 1100 at 15° from a and 6200 along b, with a harmonic mean of 550. Their band comes within 0.02 eV of that edge at a point near k = (0.17, 0.56, −0.16), where the gap counts as direct. Their density-of-states mass, that of one band with both spins which would hold as many carriers as all their valleys do, is 26.5 mₑ. At the edge's own wavevector, the next band of its spin lies 1.53 eV lower. Among the states within 0.1 eV of the edge, that vertical distance is no smaller. The other spin's edge lies about 1.44 eV lower.", "HSE06 puts the conduction bottom at Γ, so the electrons' masses may differ from these.", "HSE06 puts the valence top at Γ, so the holes' masses may differ from these.", "The remaining notes are on the crystal's structure and ground state.", "The magnetic order is undecided, since the lowest states are too close to rank with confidence."], "on_the_method": {"known_error": "We have no test on magnets or on bands as narrow as its electrons' and holes', whose masses depend strongly on the functional and the U, and whose real carriers often hop as small polarons."}}, "run_times": {"this_property": ["r²SCAN+U single point with band energies, 6 runs (12 atoms, 192 k-points, spin-polarised): from 23 s (bands at 1 k-point) to 76 s (bands at 320 k-points) on 16 vCPUs, summing to 4.5 min.", "BoltzTraP2, band interpolation and Boltzmann transport (12 atoms, 11 bands, 483 irreducible k-points): 20 s on 4 vCPUs (Intel Xeon).", "Together these used 74 vCPU-minutes."]}}